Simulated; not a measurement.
{"formula": "Ba9Nb2(N3)N9", "space_group": "P-1", "property": "Bader charges", "method": {"name": "r²SCAN, with Bader's analysis of the density", "program": "our DFT code", "known_error": "In our tests on over 100 crystals, our DFT code's and VASP's mean charges of an element differed by 0.01 e in the median, and by about 0.3 e at most, in perchlorates, where our DFT code's match a calculation with all the electrons."}, "notes": ["Sites are numbered by element in the order of the structure's list, and are given only where an element's atoms differ by 0.05 e or more.", "A Bader charge is not an oxidation state: in a salt it's usually smaller, and in an alloy it also counts how the atoms share the space.", "Our own script averages the atoms' charges, and gives any maximum of the density on a bond between two like atoms of a non-metal or metalloid to those atoms.", "The remaining notes are on the crystal's structure and ground state.", "r²SCAN makes azides too stable beside N₂. So an azide can seem stable though the real one would release energy by giving off N₂.", "The gap in r²SCAN is typically 20 to 30% too narrow, by our tests."], "structure": {"cell": {"a": 8.071, "b": 9.693, "c": 12.734, "alpha": 76.91, "beta": 85.91, "gamma": 88.45}, "sites": [["Ba", "2i", 0.0125, 0.1655, 0.0862], ["Ba", "2i", 0.0309, 0.8777, 0.3741], ["Ba", "2i", 0.0433, 0.576, 0.2359], ["Ba", "2i", 0.2326, 0.7994, 0.6501], ["Ba", "2i", 0.2461, 0.4805, 0.4981], ["Ba", "2i", 0.328, 0.9106, 0.1208], ["Ba", "2i", 0.4771, 0.2452, 0.1249], ["Ba", "2i", 0.4871, 0.4366, 0.766], ["Ba", "2i", 0.4915, 0.1192, 0.61], ["Nb", "2i", 0.2282, 0.1384, 0.8399], ["Nb", "2i", 0.238, 0.1965, 0.3783], ["N", "2i", 0.0058, 0.8636, 0.1159], ["N", "2i", 0.0494, 0.3225, 0.4085], ["N", "2i", 0.1771, 0.5732, 0.8873], ["N", "2i", 0.2291, 0.1206, 0.2467], ["N", "2i", 0.2307, 0.5517, 0.9732], ["N", "2i", 0.2368, 0.03, 0.4972], ["N", "2i", 0.2516, 0.2934, 0.7106], ["N", "2i", 0.2863, 0.6907, 0.3231], ["N", "2i", 0.2894, 0.5341, 0.0575], ["N", "2i", 0.2921, 0.9547, 0.8039], ["N", "2i", 0.357, 0.1775, 0.9552], ["N", "2i", 0.445, 0.2991, 0.3785]], "relaxed_in": "r²SCAN", "starting_structure": "a calculated one from the Alexandria database"}, "values": {"mean_charges_e": {"Ba": 1.36, "Nb": 2.16, "N": -1.38}, "charges_of_unlike_sites_e": {"Ba1": 1.38, "Ba2": 1.37, "Ba3": 1.39, "Ba4": 1.36, "Ba5": 1.34, "Ba6": 1.37, "Ba7": 1.36, "Ba8": 1.31, "Ba9": 1.37, "N1": -1.68, "N2": -1.75, "N3": -0.33, "N4": -1.73, "N5": -0.28, "N6": -1.7, "N7": -1.72, "N8": -1.82, "N9": -0.34, "N10": -1.75, "N11": -1.73, "N12": -1.74}, "mean_basin_volumes_Å3": {"Ba": 26.5, "Nb": 12.5, "N": 18.4}}, "ground_state": {"method": "r²SCAN", "program": "our DFT code", "energy_above_hull_meV_per_atom": 61, "magnetic_order": "none"}, "run_times": {"this_property": ["Our DFT code, r²SCAN single point with Bader charges (46 atoms, 48 k-points): 2.0 min on 16 vCPUs (Intel Xeon)."]}}